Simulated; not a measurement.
{"formula": "Ba2AgGa4Al3", "space_group": "P-4m2", "property": "Bader charges", "method": {"name": "r²SCAN, with Bader's analysis of the density", "program": "our DFT code", "known_error": "In our tests on over 100 crystals, our DFT code's and VASP's mean charges of an element differed by 0.01 e in the median, and by about 0.3 e at most, in perchlorates, where our DFT code's match a calculation with all the electrons."}, "notes": ["Sites are numbered by element in the order of the structure's list, and are given only where an element's atoms differ by 0.05 e or more.", "A Bader charge is not an oxidation state: in a salt it's usually smaller, and in an alloy it also counts how the atoms share the space.", "Our own script averages the atoms' charges, and gives any maximum of the density on a bond between two like atoms of a non-metal or metalloid to those atoms.", "Electrons between the atoms, as in an electride, count as an atom's unless the density has a maximum there."], "structure": {"cell": {"a": 4.553, "c": 11.035}, "sites": [["Ba", "2g", 0, 0.5, 0.2536], ["Ag", "1a", 0, 0, 0], ["Ga", "1c", 0.5, 0.5, 0.5], ["Ga", "1d", 0, 0, 0.5], ["Ga", "2g", 0, 0.5, 0.8701], ["Al", "1b", 0.5, 0.5, 0], ["Al", "2g", 0, 0.5, 0.6278]], "relaxed_in": "r²SCAN", "starting_structure": "a calculated one from the Alexandria database"}, "values": {"mean_charges_e": {"Ba": 1.19, "Ag": -0.51, "Ga": -0.99, "Al": 0.7}, "charges_of_unlike_sites_e": {"Ga1": -1.03, "Ga2": -1.0, "Ga3": -0.96, "Al1": 0.78, "Al2": 0.66}, "mean_basin_volumes_Å3": {"Ba": 26.3, "Ag": 23.5, "Ga": 25.9, "Al": 16.3}}, "ground_state": {"method": "r²SCAN", "program": "our DFT code", "energy_above_hull_meV_per_atom": 35, "magnetic_order": "none"}, "run_times": {"this_property": ["Our DFT code, r²SCAN single point with Bader charges (10 atoms, 384 k-points): 31 s on 4 vCPUs (AMD EPYC)."]}}